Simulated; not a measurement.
{"formula": "YVB4", "space_group": "Pbam", "property": "surface energy and work function", "of": {"face": "(2 1 1)", "termination": "YVB4, with YVB4 at 0.79 Å beneath it as cut"}, "method": {"name": "r²SCAN on a slab", "program": "dft", "known_error": "In our r²SCAN tests, work functions were 0.2 eV too low on average and up to 0.7 (37 faces of 16 crystals), and five elements' mean surface energies within 21% of measurement; compounds' are untested."}, "notes": ["The surface stress is rough: in our test on one face of a metal, it went from 0.8 to 1.9 N/m with the mesh and the thickness.", "The cut breaks 25.9 Y–B (2.63 to 2.77 Å), 18.5 V–B (2.28 to 2.32 Å), 9.3 Y–V (3.09 to 3.12 Å), 7.4 B–B (1.76 to 1.85 Å), 3.7 Y–Y (3.44 Å) and 0.9 V–V (2.45 Å) bonds per nm², for the two new faces together.", "The slab is bare and stoichiometric. A learned potential (PET-OMat) chose its cut and starting positions, from which r²SCAN relaxed it. A reconstruction may have been missed, and no other thickness was tried."], "values": {"surface_energy_J_per_m2": 2.46, "work_function_eV": 3.9, "tensile_surface_stress_averaged_over_directions_N_per_m": 1.9, "outer_atoms_move_out_from_slab_middle_A": {"Y": 0.09, "B": {"least": -0.26, "greatest": -0.1}, "V": -0.09}}, "structure": {"cell": {"a": 6.005, "b": 11.621, "c": 3.439}, "sites": [["Y", "4g", 0.1239, 0.1515, 0], ["V", "4g", 0.1266, 0.4173, 0], ["B", "4h", 0.0233, 0.6918, 0.5], ["B", "4h", 0.1144, 0.5473, 0.5], ["B", "4h", 0.1364, 0.9675, 0.5], ["B", "4h", 0.2146, 0.8147, 0.5]], "relaxed_in": "r²SCAN", "starting_structure": "a calculated one from the Materials Project", "slab": {"atoms": 120, "thickness_A": 11.1, "surface_cell": {"a": 9.13, "b": 12.12, "gamma": 77.7}}}, "ground_state": {"method": "r²SCAN", "program": "dft", "energy_above_hull_meV_per_atom": 0, "magnetic_order": "none"}, "run_times": {"this_property": ["The learned potential PET-OMat, first guess at the structure, which DFT may not use (24 atoms): 10 s on 4 vCPUs (AMD EPYC).", "The learned potential PET-OMat, screening and relaxations of candidate slabs, 4 runs: from 44 s (at most 112 atoms, 1 face) to 3.7 min (at most 112 atoms, 12 faces) on 16 vCPUs, summing to 7.5 min.", "r²SCAN relaxation in a fixed cell, 3 runs (cell with vacuum, 6 steps): from 21 s (24 atoms, 66 k-points) to 94 s (120 atoms, 12 k-points) on 16 vCPUs (AMD EPYC), summing to 2.9 min.", "r²SCAN single point, 6 runs: from 21 s (24 atoms, 880 k-points) to 2.0 min (120 atoms, 30 k-points, cell with vacuum) on 16 vCPUs (AMD EPYC), summing to 5.0 min.", "Together these used 4.1 vCPU-hours.", "These runs were for 3 cuts of its faces together."]}}